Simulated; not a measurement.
{"material": "amorphous Sr₀.₆Hf₀.₄O₁.₄ on GaN", "family": "amorphous insulators on GaN and silicon carbide", "design": {"channel": "GaN", "host": "Sr", "guest": "Hf", "share": 0.4, "nitrogen": 0}, "what": "one periodic stack of amorphous Sr₀.₆Hf₀.₄O₁.₄ and GaN(0001), with two interfaces", "formula": "Ga120Hf18Sr27H18N120O72", "method": "Quenched from the melt with the learned potential PET-MAD, and partly relaxed in r²SCAN with the channel's inner planes held. The barriers use this stack's line-up, HSE06 edges for the channel, and dielectric-dependent PBE0 edges for the vibrating glass. The channel is two mirrored halves, whose backs are capped with hydrogen and face each other across a gap.", "check_against_measurements": {"summary": "Barriers for holes were compared with 18 photoemission values from three groups, mostly of simple oxides on GaN. A change of insulator within one group's values was 0.63 eV off, against 1.03 eV for predicting no change, but among the metal oxides alone it was hardly better than predicting no change. Barriers for electrons failed the same check (1.6 eV off, no better than no change), and oxynitrides, the interface's own dipole and the other properties are unchecked.", "properties": {"barrier for holes": {"bar": "missed, with an error in a change of 0.63 eV, where 0.5 was allowed and predicting no change gives 1.03", "least_change_taken_as_resolved": "0.65 eV"}}, "failed": {"barrier for electrons": "an error in a change of 1.63 eV, against a bar of 0.50 and 1.60 for predicting no change"}}, "known_limit": "Against 12 measured cases on GaN and SiC, ten of this method's conduction edges were within about 0.8 eV, as often high as low. MgO's was about 3 eV too low, and that of an oxide of Al and Ti 1.5 eV too high. So a change in the barrier for electrons between insulators was no better than predicting none.", "caveats": ["By our own rule, a cell is partly crystallised if its cations' strongest Bragg peak is over half a perfect crystal's. Glassy ones have 0.15 to 0.4 of it, and some lie between.", "The hybrid's gaps of these glasses can miss those of real films by about 2 eV either way. Silica's is 9.9 eV against a measured 8.9 (Afanas'ev and Stesmans, 2000), and MgO's barriers on GaN are 2.3 eV for holes and 0.1 for electrons, against a measured 1.2 and 2.8 (Supardan and colleagues, 2019)."], "quench_ps": 13.8, "partly_crystallised": false, "strongest_bragg_peak_of_the_cations": 0.216, "barriers_ev": {"electrons": 2.123, "holes": 0.293}, "r2scan_gap_at_one_k_point_ev": 1.604, "largest_force_left_ev_angstrom": 0.322, "structure_from_learned_potential": {"lattice_angstrom": [[9.567, 5.524, 0.0], [-9.567, 5.524, 0.0], [0.0, 0.0, 49.51]], "sites_fractional": [["Ga", 0.0096, 0.502, 0.5711], ["Ga", 0.1602, 0.8326, 0.5689], ["Ga", 0.0031, 0.0037, 0.5692], ["Ga", 0.1627, 0.3286, 0.5605], ["Ga", 0.3333, 0.6669, 0.5555], ["Ga", 0.3406, 0.1764, 0.5674], ["Ga", 0.5042, 0.5079, 0.5669], ["Ga", 0.6743, 0.8367, 0.5679], ["Ga", 0.4949, 0.9991, 0.5655], ["Ga", 0.6755, 0.3348, 0.5649], ["Ga", 0.8281, 0.6603, 0.5686], ["Ga", 0.8293, 0.1636, 0.5683], ["N", 0.1671, 0.6696, 0.5531], ["N", 0.3283, 0.0018, 0.5545], ["N", 0.1721, 0.1683, 0.5529], ["N", 0.332, 0.4971, 0.5531], ["N", 0.5039, 0.8342, 0.5536], ["N", 0.5083, 0.3416, 0.5538], ["N", 0.6679, 0.6695, 0.5532], ["N", 0.837, 0.0035, 0.5542], ["N", 0.6646, 0.1631, 0.553], ["N", 0.8441, 0.5016, 0.5545], ["N", 0.9943, 0.8315, 0.5552], ["N", 0.9971, 0.3314, 0.5546], ["Ga", 0.1621, 0.667, 0.5135], ["Ga", 0.3316, 0.9999, 0.5148], ["Ga", 0.1669, 0.1643, 0.5136], ["Ga", 0.3345, 0.4976, 0.5122], ["Ga", 0.5047, 0.8372, 0.5132], ["Ga", 0.5011, 0.334, 0.5144], ["Ga", 0.668, 0.6676, 0.5144], ["Ga", 0.8347, 0.0009, 0.515], ["Ga", 0.667, 0.1666, 0.514], ["Ga", 0.8352, 0.5012, 0.515], ["Ga", 0.9984, 0.833, 0.5155], ["Ga", 0.9971, 0.3333, 0.5143], ["N", 0.0, 0.5, 0.5013], ["N", 0.1667, 0.8333, 0.5013], ["N", 0.0, 0.0, 0.5013], ["N", 0.1667, 0.3333, 0.5013], ["N", 0.3333, 0.6667, 0.5013], ["N", 0.3333, 0.1667, 0.5013], ["N", 0.5, 0.5, 0.5013], ["N", 0.6667, 0.8333, 0.5013], ["N", 0.5, 0.0, 0.5013], ["N", 0.6667, 0.3333, 0.5013], ["N", 0.8333, 0.6667, 0.5013], ["N", 0.8333, 0.1667, 0.5013], ["Ga", 0.0, 0.5, 0.4618], ["Ga", 0.1667, 0.8333, 0.4618], ["Ga", 0.0, 0.0, 0.4618], ["Ga", 0.1667, 0.3333, 0.4618], ["Ga", 0.3333, 0.6667, 0.4618], ["Ga", 0.3333, 0.1667, 0.4618], ["Ga", 0.5, 0.5, 0.4618], ["Ga", 0.6667, 0.8333, 0.4618], ["Ga", 0.5, 0.0, 0.4618], ["Ga", 0.6667, 0.3333, 0.4618], ["Ga", 0.8333, 0.6667, 0.4618], ["Ga", 0.8333, 0.1667, 0.4618], ["N", 0.1667, 0.6667, 0.4489], ["N", 0.3333, 1.0, 0.4489], ["N", 0.1667, 0.1667, 0.4489], ["N", 0.3333, 0.5, 0.4489], ["N", 0.5, 0.8333, 0.4489], ["N", 0.5, 0.3333, 0.4489], ["N", 0.6667, 0.6667, 0.4489], ["N", 0.8333, 1.0, 0.4489], ["N", 0.6667, 0.1667, 0.4489], ["N", 0.8333, 0.5, 0.4489], ["N", 0.0, 0.8333, 0.4489], ["N", 1.0, 0.3333, 0.4489], ["Ga", 0.1667, 0.6667, 0.4093], ["Ga", 0.3333, 1.0, 0.4093], ["Ga", 0.1667, 0.1667, 0.4093], ["Ga", 0.3333, 0.5, 0.4093], ["Ga", 0.5, 0.8333, 0.4093], ["Ga", 0.5, 0.3333, 0.4093], ["Ga", 0.6667, 0.6667, 0.4093], ["Ga", 0.8333, 1.0, 0.4093], ["Ga", 0.6667, 0.1667, 0.4093], ["Ga", 0.8333, 0.5, 0.4093], ["Ga", 0.0, 0.8333, 0.4093], ["Ga", 1.0, 0.3333, 0.4093], ["N", 0.0, 0.5, 0.3964], ["N", 0.1667, 0.8333, 0.3964], ["N", 0.0, 0.0, 0.3964], ["N", 0.1667, 0.3333, 0.3964], ["N", 0.3333, 0.6667, 0.3964], ["N", 0.3333, 0.1667, 0.3964], ["N", 0.5, 0.5, 0.3964], ["N", 0.6667, 0.8333, 0.3964], ["N", 0.5, 0.0, 0.3964], ["N", 0.6667, 0.3333, 0.3964], ["N", 0.8333, 0.6667, 0.3964], ["N", 0.8333, 0.1667, 0.3964], ["Ga", 0.0, 0.5, 0.3569], ["Ga", 0.1667, 0.8333, 0.3569], ["Ga", 0.0, 0.0, 0.3569], ["Ga", 0.1667, 0.3333, 0.3569], ["Ga", 0.3333, 0.6667, 0.3569], ["Ga", 0.3333, 0.1667, 0.3569], ["Ga", 0.5, 0.5, 0.3569], ["Ga", 0.6667, 0.8333, 0.3569], ["Ga", 0.5, 0.0, 0.3569], ["Ga", 0.6667, 0.3333, 0.3569], ["Ga", 0.8333, 0.6667, 0.3569], ["Ga", 0.8333, 0.1667, 0.3569], ["N", 0.1667, 0.6667, 0.3439], ["N", 0.3333, 1.0, 0.3439], ["N", 0.1667, 0.1667, 0.3439], ["N", 0.3333, 0.5, 0.3439], ["N", 0.5, 0.8333, 0.3439], ["N", 0.5, 0.3333, 0.3439], ["N", 0.6667, 0.6667, 0.3439], ["N", 0.8333, 1.0, 0.3439], ["N", 0.6667, 0.1667, 0.3439], ["N", 0.8333, 0.5, 0.3439], ["N", 0.0, 0.8333, 0.3439], ["N", 1.0, 0.3333, 0.3439], ["H", 0.3333, 1.0, 0.3233], ["H", 0.1667, 0.1667, 0.3233], ["H", 0.3333, 0.5, 0.3233], ["H", 0.5, 0.8333, 0.3233], ["H", 0.6667, 0.6667, 0.3233], ["H", 0.6667, 0.1667, 0.3233], ["H", 0.8333, 0.5, 0.3233], ["H", 0.0, 0.8333, 0.3233], ["H", 1.0, 0.3333, 0.3233], ["Ga", 0.0039, 0.5118, 0.0012], ["Ga", 0.1689, 0.8426, 0.9959], ["Ga", 0.9974, 0.9989, 0.0077], ["Ga", 0.1727, 0.3367, 0.0021], ["Ga", 0.3358, 0.6682, 0.997], ["Ga", 0.3382, 0.1684, 0.0087], ["Ga", 0.5048, 0.508, 0.0002], ["Ga", 0.681, 0.8356, 0.9989], ["Ga", 0.5027, 0.9974, 0.997], ["Ga", 0.6688, 0.3298, 0.9999], ["Ga", 0.8311, 0.6631, 0.9993], ["Ga", 0.8306, 0.1654, 0.9988], ["N", 0.1734, 0.679, 0.0119], ["N", 0.3363, 0.0001, 0.0127], ["N", 0.1682, 0.1659, 0.014], ["N", 0.3368, 0.5031, 0.0133], ["N", 0.5074, 0.833, 0.0111], ["N", 0.503, 0.3376, 0.0135], ["N", 0.6711, 0.6682, 0.014], ["N", 0.8368, 0.0076, 0.0146], ["N", 0.6656, 0.163, 0.0126], ["N", 0.8323, 0.4985, 0.0136], ["N", 0.9995, 0.8322, 0.0125], ["N", 0.0012, 0.3365, 0.012], ["Ga", 0.1688, 0.6687, 0.0515], ["Ga", 0.3338, 0.9964, 0.0527], ["Ga", 0.1666, 0.168, 0.0546], ["Ga", 0.3349, 0.5022, 0.0524], ["Ga", 0.5008, 0.8328, 0.0509], ["Ga", 0.5034, 0.337, 0.0534], ["Ga", 0.6677, 0.6676, 0.0526], ["Ga", 0.8309, 0.0007, 0.0537], ["Ga", 0.666, 0.1655, 0.0519], ["Ga", 0.8332, 0.4998, 0.0526], ["Ga", 0.0001, 0.8302, 0.0527], ["Ga", 0.9988, 0.3335, 0.0519], ["N", 0.0, 0.5, 0.0654], ["N", 0.1667, 0.8333, 0.0654], ["N", 0.0, 0.0, 0.0654], ["N", 0.1667, 0.3333, 0.0654], ["N", 0.3333, 0.6667, 0.0654], ["N", 0.3333, 0.1667, 0.0654], ["N", 0.5, 0.5, 0.0654], ["N", 0.6667, 0.8333, 0.0654], ["N", 0.5, 0.0, 0.0654], ["N", 0.6667, 0.3333, 0.0654], ["N", 0.8333, 0.6667, 0.0654], ["N", 0.8333, 0.1667, 0.0654], ["Ga", 0.0, 0.5, 0.1049], ["Ga", 0.1667, 0.8333, 0.1049], ["Ga", 0.0, 0.0, 0.1049], ["Ga", 0.1667, 0.3333, 0.1049], ["Ga", 0.3333, 0.6667, 0.1049], ["Ga", 0.3333, 0.1667, 0.1049], ["Ga", 0.5, 0.5, 0.1049], ["Ga", 0.6667, 0.8333, 0.1049], ["Ga", 0.5, 0.0, 0.1049], ["Ga", 0.6667, 0.3333, 0.1049], ["Ga", 0.8333, 0.6667, 0.1049], ["Ga", 0.8333, 0.1667, 0.1049], ["N", 0.1667, 0.6667, 0.1178], ["N", 0.3333, 1.0, 0.1178], ["N", 0.1667, 0.1667, 0.1178], ["N", 0.3333, 0.5, 0.1178], ["N", 0.5, 0.8333, 0.1178], ["N", 0.5, 0.3333, 0.1178], ["N", 0.6667, 0.6667, 0.1178], ["N", 0.8333, 1.0, 0.1178], ["N", 0.6667, 0.1667, 0.1178], ["N", 0.8333, 0.5, 0.1178], ["N", 0.0, 0.8333, 0.1178], ["N", 1.0, 0.3333, 0.1178], ["Ga", 0.1667, 0.6667, 0.1574], ["Ga", 0.3333, 1.0, 0.1574], ["Ga", 0.1667, 0.1667, 0.1574], ["Ga", 0.3333, 0.5, 0.1574], ["Ga", 0.5, 0.8333, 0.1574], ["Ga", 0.5, 0.3333, 0.1574], ["Ga", 0.6667, 0.6667, 0.1574], ["Ga", 0.8333, 1.0, 0.1574], ["Ga", 0.6667, 0.1667, 0.1574], ["Ga", 0.8333, 0.5, 0.1574], ["Ga", 0.0, 0.8333, 0.1574], ["Ga", 1.0, 0.3333, 0.1574], ["N", 0.0, 0.5, 0.1703], ["N", 0.1667, 0.8333, 0.1703], ["N", 0.0, 0.0, 0.1703], ["N", 0.1667, 0.3333, 0.1703], ["N", 0.3333, 0.6667, 0.1703], ["N", 0.3333, 0.1667, 0.1703], ["N", 0.5, 0.5, 0.1703], ["N", 0.6667, 0.8333, 0.1703], ["N", 0.5, 0.0, 0.1703], ["N", 0.6667, 0.3333, 0.1703], ["N", 0.8333, 0.6667, 0.1703], ["N", 0.8333, 0.1667, 0.1703], ["Ga", 0.0, 0.5, 0.2098], ["Ga", 0.1667, 0.8333, 0.2098], ["Ga", 0.0, 0.0, 0.2098], ["Ga", 0.1667, 0.3333, 0.2098], ["Ga", 0.3333, 0.6667, 0.2098], ["Ga", 0.3333, 0.1667, 0.2098], ["Ga", 0.5, 0.5, 0.2098], ["Ga", 0.6667, 0.8333, 0.2098], ["Ga", 0.5, 0.0, 0.2098], ["Ga", 0.6667, 0.3333, 0.2098], ["Ga", 0.8333, 0.6667, 0.2098], ["Ga", 0.8333, 0.1667, 0.2098], ["N", 0.1667, 0.6667, 0.2228], ["N", 0.3333, 1.0, 0.2228], ["N", 0.1667, 0.1667, 0.2228], ["N", 0.3333, 0.5, 0.2228], ["N", 0.5, 0.8333, 0.2228], ["N", 0.5, 0.3333, 0.2228], ["N", 0.6667, 0.6667, 0.2228], ["N", 0.8333, 1.0, 0.2228], ["N", 0.6667, 0.1667, 0.2228], ["N", 0.8333, 0.5, 0.2228], ["N", 0.0, 0.8333, 0.2228], ["N", 1.0, 0.3333, 0.2228], ["H", 0.3333, 1.0, 0.2434], ["H", 0.1667, 0.1667, 0.2434], ["H", 0.3333, 0.5, 0.2434], ["H", 0.5, 0.8333, 0.2434], ["H", 0.6667, 0.6667, 0.2434], ["H", 0.6667, 0.1667, 0.2434], ["H", 0.8333, 0.5, 0.2434], ["H", 0.0, 0.8333, 0.2434], ["H", 1.0, 0.3333, 0.2434], ["Sr", 0.5416, 0.5527, 0.8237], ["O", 0.7652, 0.0245, 0.7589], ["O", 0.5783, 0.63, 0.8729], ["O", 0.4968, 0.5203, 0.604], ["Hf", 0.9322, 0.2058, 0.7687], ["Sr", 0.1563, 0.1511, 0.7098], ["O", 0.2027, 0.7749, 0.8224], ["O", 0.4829, 0.9848, 0.9608], ["Sr", 0.1543, 0.539, 0.7181], ["O", 0.369, 0.2191, 0.6037], ["O", 0.3327, 0.6519, 0.9606], ["O", 0.1725, 0.7347, 0.7442], ["O", 0.6145, 0.5071, 0.6509], ["O", 0.6671, 0.0593, 0.6573], ["Hf", 0.2148, 0.8733, 0.8605], ["O", 0.3714, 0.6238, 0.8426], ["O", 0.9605, 0.1147, 0.684], ["O", 0.0627, 0.9275, 0.8569], ["O", 0.0418, 0.0496, 0.6039], ["Hf", 0.6648, 0.4809, 0.9441], ["O", 0.311, 0.0972, 0.8456], ["O", 0.7866, 0.1577, 0.8042], ["O", 0.6475, 0.9259, 0.7101], ["O", 0.7325, 0.5403, 0.9059], ["Sr", 0.5527, 0.1469, 0.8439], ["O", 0.2595, 0.0602, 0.6763], ["O", 0.8728, 0.8037, 0.649], ["Hf", 0.6912, 0.7008, 0.6309], ["O", 0.5344, 0.2226, 0.6477], ["Hf", 0.2508, 0.4094, 0.7759], ["Sr", 0.1516, 0.0991, 0.811], ["O", 0.6711, 0.9062, 0.8945], ["O", 0.1497, 0.808, 0.6052], ["O", 0.0319, 0.0536, 0.9062], ["Sr", 0.2094, 0.0167, 0.6293], ["O", 0.1065, 0.2084, 0.7575], ["Sr", 0.8681, 0.5329, 0.8635], ["Hf", 0.0128, 0.3479, 0.9524], ["O", 0.3342, 0.4709, 0.74], ["O", 0.5282, 0.5224, 0.9635], ["O", 0.3407, 0.8282, 0.6551], ["O", 0.4151, 0.8892, 0.8565], ["O", 0.8419, 0.1746, 0.9611], ["Sr", 0.9492, 0.6064, 0.636], ["Hf", 0.1572, 0.8993, 0.7523], ["Hf", 0.5475, 0.3784, 0.6197], ["O", 0.0584, 0.3827, 0.9149], ["O", 0.3178, 0.337, 0.8819], ["Hf", 0.9273, 0.2559, 0.8344], ["O", 0.6462, 0.3176, 0.9634], ["O", 0.7753, 0.6066, 0.6041], ["O", 0.0636, 0.5156, 0.6058], ["O", 0.9993, 0.5789, 0.6865], ["O", 0.8477, 0.5985, 0.7719], ["O", 0.0402, 0.19, 0.8559], ["Hf", 0.5044, 0.7729, 0.873], ["Sr", 0.8281, 0.8637, 0.8578], ["Sr", 0.8701, 0.1388, 0.899], ["Sr", 0.1895, 0.8252, 0.6906], ["Sr", 0.8235, 0.8536, 0.6967], ["O", 0.5934, 0.7555, 0.6596], ["Sr", 0.3849, 0.1035, 0.9386], ["O", 0.0014, 0.4573, 0.8367], ["O", 0.7999, 0.1584, 0.6048], ["Sr", 0.828, 0.5352, 0.7226], ["O", 0.4423, 0.9913, 0.7003], ["O", 0.268, 0.0079, 0.8964], ["O", 0.0427, 0.8977, 0.7221], ["O", 0.4799, 0.9796, 0.6026], ["O", 0.6893, 0.8379, 0.6044], ["Sr", 0.0448, 0.5743, 0.7905], ["Hf", 0.5358, 0.4403, 0.8849], ["O", 0.6298, 0.2659, 0.7167], ["Sr", 0.492, 0.3532, 0.7465], ["Hf", 0.627, 0.1289, 0.624], ["Sr", 0.5347, 0.7221, 0.7426], ["O", 0.3799, 0.365, 0.7927], ["O", 0.5005, 0.9001, 0.788], ["Hf", 0.4633, 0.174, 0.6868], ["O", 0.7524, 0.8612, 0.965], ["O", 0.2906, 0.6026, 0.7886], ["Hf", 0.8531, 0.7518, 0.7932], ["O", 0.0138, 0.5172, 0.964], ["O", 0.161, 0.8856, 0.9604], ["Sr", 0.5581, 0.8396, 0.9402], ["O", 0.483, 0.3469, 0.9223], ["O", 0.6615, 0.6213, 0.7197], ["O", 0.6653, 0.7402, 0.785], ["O", 0.8879, 0.9609, 0.8092], ["Sr", 0.183, 0.704, 0.9303], ["O", 0.382, 0.6883, 0.7006], ["O", 0.7866, 0.2224, 0.8627], ["Sr", 0.4785, 0.5332, 0.6874], ["Sr", 0.5356, 0.0378, 0.7448], ["Sr", 0.3084, 0.7223, 0.616], ["Hf", 0.3724, 0.7629, 0.8165], ["Sr", 0.3367, 0.4642, 0.9321], ["O", 0.6734, 0.3179, 0.6027], ["Sr", 0.9442, 0.8676, 0.9396], ["O", 0.1654, 0.3173, 0.9652], ["O", 0.4054, 0.3029, 0.7021], ["O", 0.3712, 0.6759, 0.9033], ["Sr", 0.8864, 0.0478, 0.6365], ["Sr", 0.1821, 0.4856, 0.8715], ["O", 0.95, 0.3611, 0.747], ["Hf", 0.1823, 0.1185, 0.8782], ["O", 0.6031, 0.3831, 0.8546], ["O", 0.0661, 0.3152, 0.7999], ["O", 0.8308, 0.6417, 0.9628], ["O", 0.1102, 0.6982, 0.8821], ["Hf", 0.7009, 0.9367, 0.7978], ["O", 0.8093, 0.67, 0.829], ["O", 0.3346, 0.0777, 0.7517], ["Hf", 0.5047, 0.8607, 0.6792], ["O", 0.6129, 0.8505, 0.8339], ["O", 0.0617, 0.8787, 0.7868], ["Sr", 0.7973, 0.1731, 0.6996]]}, "structure_after_r2scan": {"lattice_angstrom": [[9.567, 5.524, 0.0], [-9.567, 5.524, 0.0], [0.0, 0.0, 49.51]], "sites_fractional": [["Ga", 0.0078, 0.5005, 0.5711], ["Ga", 0.1574, 0.8291, 0.5689], ["Ga", 0.0021, 0.9998, 0.5704], ["Ga", 0.1614, 0.3277, 0.5614], ["Ga", 0.3324, 0.666, 0.5563], ["Ga", 0.3372, 0.1727, 0.5674], ["Ga", 0.502, 0.5039, 0.5666], ["Ga", 0.6725, 0.8352, 0.5671], ["Ga", 0.493, 0.9972, 0.5658], ["Ga", 0.6737, 0.3324, 0.5658], ["Ga", 0.8238, 0.6577, 0.5692], ["Ga", 0.8279, 0.1611, 0.5689], ["N", 0.1657, 0.6671, 0.5529], ["N", 0.3265, 0.9992, 0.5544], ["N", 0.1695, 0.1667, 0.5534], ["N", 0.3305, 0.496, 0.553], ["N", 0.5022, 0.8336, 0.5532], ["N", 0.5065, 0.338, 0.5537], ["N", 0.6651, 0.6668, 0.553], ["N", 0.8375, 0.0025, 0.5544], ["N", 0.6635, 0.1616, 0.5533], ["N", 0.8411, 0.4997, 0.5549], ["N", 0.9913, 0.8281, 0.5553], ["N", 0.9954, 0.3296, 0.5547], ["Ga", 0.1624, 0.6669, 0.5137], ["Ga", 0.3314, 0.9996, 0.515], ["Ga", 0.1665, 0.1641, 0.5141], ["Ga", 0.3341, 0.4975, 0.5126], ["Ga", 0.5042, 0.8369, 0.5133], ["Ga", 0.5012, 0.3336, 0.5146], ["Ga", 0.6679, 0.6672, 0.5145], ["Ga", 0.8353, 0.0012, 0.5153], ["Ga", 0.6669, 0.1665, 0.5144], ["Ga", 0.8348, 0.5011, 0.5154], ["Ga", 0.9976, 0.8325, 0.5158], ["Ga", 0.9969, 0.3329, 0.5147], ["N", 0.0, 0.5, 0.5013], ["N", 0.1667, 0.8333, 0.5013], ["N", 0.0, 0.0, 0.5013], ["N", 0.1667, 0.3333, 0.5013], ["N", 0.3333, 0.6667, 0.5013], ["N", 0.3333, 0.1667, 0.5013], ["N", 0.5, 0.5, 0.5013], ["N", 0.6667, 0.8333, 0.5013], ["N", 0.5, 0.0, 0.5013], ["N", 0.6667, 0.3333, 0.5013], ["N", 0.8333, 0.6667, 0.5013], ["N", 0.8333, 0.1667, 0.5013], ["Ga", 0.0, 0.5, 0.4618], ["Ga", 0.1667, 0.8333, 0.4618], ["Ga", 0.0, 0.0, 0.4618], ["Ga", 0.1667, 0.3333, 0.4618], ["Ga", 0.3333, 0.6667, 0.4618], ["Ga", 0.3333, 0.1667, 0.4618], ["Ga", 0.5, 0.5, 0.4618], ["Ga", 0.6667, 0.8333, 0.4618], ["Ga", 0.5, 0.0, 0.4618], ["Ga", 0.6667, 0.3333, 0.4618], ["Ga", 0.8333, 0.6667, 0.4618], ["Ga", 0.8333, 0.1667, 0.4618], ["N", 0.1667, 0.6667, 0.4489], ["N", 0.3333, 1.0, 0.4489], ["N", 0.1667, 0.1667, 0.4489], ["N", 0.3333, 0.5, 0.4489], ["N", 0.5, 0.8333, 0.4489], ["N", 0.5, 0.3333, 0.4489], ["N", 0.6667, 0.6667, 0.4489], ["N", 0.8333, 1.0, 0.4489], ["N", 0.6667, 0.1667, 0.4489], ["N", 0.8333, 0.5, 0.4489], ["N", 0.0, 0.8333, 0.4489], ["N", 1.0, 0.3333, 0.4489], ["Ga", 0.1667, 0.6667, 0.4093], ["Ga", 0.3333, 1.0, 0.4093], ["Ga", 0.1667, 0.1667, 0.4093], ["Ga", 0.3333, 0.5, 0.4093], ["Ga", 0.5, 0.8333, 0.4093], ["Ga", 0.5, 0.3333, 0.4093], ["Ga", 0.6667, 0.6667, 0.4093], ["Ga", 0.8333, 1.0, 0.4093], ["Ga", 0.6667, 0.1667, 0.4093], ["Ga", 0.8333, 0.5, 0.4093], ["Ga", 0.0, 0.8333, 0.4093], ["Ga", 1.0, 0.3333, 0.4093], ["N", 0.0, 0.5, 0.3964], ["N", 0.1667, 0.8333, 0.3964], ["N", 0.0, 0.0, 0.3964], ["N", 0.1667, 0.3333, 0.3964], ["N", 0.3333, 0.6667, 0.3964], ["N", 0.3333, 0.1667, 0.3964], ["N", 0.5, 0.5, 0.3964], ["N", 0.6667, 0.8333, 0.3964], ["N", 0.5, 0.0, 0.3964], ["N", 0.6667, 0.3333, 0.3964], ["N", 0.8333, 0.6667, 0.3964], ["N", 0.8333, 0.1667, 0.3964], ["Ga", 0.0, 0.5, 0.3569], ["Ga", 0.1667, 0.8333, 0.3569], ["Ga", 0.0, 0.0, 0.3569], ["Ga", 0.1667, 0.3333, 0.3569], ["Ga", 0.3333, 0.6667, 0.3569], ["Ga", 0.3333, 0.1667, 0.3569], ["Ga", 0.5, 0.5, 0.3569], ["Ga", 0.6667, 0.8333, 0.3569], ["Ga", 0.5, 0.0, 0.3569], ["Ga", 0.6667, 0.3333, 0.3569], ["Ga", 0.8333, 0.6667, 0.3569], ["Ga", 0.8333, 0.1667, 0.3569], ["N", 0.1667, 0.6667, 0.3439], ["N", 0.3333, 1.0, 0.3439], ["N", 0.1667, 0.1667, 0.3439], ["N", 0.3333, 0.5, 0.3439], ["N", 0.5, 0.8333, 0.3439], ["N", 0.5, 0.3333, 0.3439], ["N", 0.6667, 0.6667, 0.3439], ["N", 0.8333, 1.0, 0.3439], ["N", 0.6667, 0.1667, 0.3439], ["N", 0.8333, 0.5, 0.3439], ["N", 0.0, 0.8333, 0.3439], ["N", 1.0, 0.3333, 0.3439], ["H", 0.3333, 1.0, 0.3233], ["H", 0.1667, 0.1667, 0.3233], ["H", 0.3333, 0.5, 0.3233], ["H", 0.5, 0.8333, 0.3233], ["H", 0.6667, 0.6667, 0.3233], ["H", 0.6667, 0.1667, 0.3233], ["H", 0.8333, 0.5, 0.3233], ["H", 0.0, 0.8333, 0.3233], ["H", 1.0, 0.3333, 0.3233], ["Ga", 0.0025, 0.5115, 0.001], ["Ga", 0.1662, 0.8427, 0.9966], ["Ga", 0.9847, 0.991, 0.0025], ["Ga", 0.1687, 0.333, 0.0019], ["Ga", 0.3332, 0.6646, 0.9976], ["Ga", 0.3332, 0.1661, 0.0079], ["Ga", 0.5018, 0.5077, 0.9994], ["Ga", 0.6839, 0.8372, 0.9998], ["Ga", 0.5013, 0.9941, 0.9962], ["Ga", 0.6662, 0.3291, 0.9996], ["Ga", 0.8296, 0.6627, 0.9985], ["Ga", 0.8274, 0.1653, 0.9993], ["N", 0.1719, 0.6783, 0.0121], ["N", 0.3365, 1.0, 0.0124], ["N", 0.1598, 0.1585, 0.0129], ["N", 0.3336, 0.4991, 0.0135], ["N", 0.5071, 0.8308, 0.0111], ["N", 0.4994, 0.3365, 0.0129], ["N", 0.669, 0.6659, 0.0138], ["N", 0.8349, 0.0098, 0.0151], ["N", 0.6617, 0.162, 0.0125], ["N", 0.8305, 0.498, 0.0133], ["N", 0.9962, 0.8312, 0.0123], ["N", 0.9993, 0.3365, 0.0122], ["Ga", 0.1683, 0.6687, 0.0515], ["Ga", 0.3341, 0.9967, 0.0524], ["Ga", 0.1643, 0.1661, 0.0535], ["Ga", 0.3345, 0.5015, 0.0523], ["Ga", 0.5011, 0.8328, 0.0508], ["Ga", 0.5028, 0.3367, 0.0528], ["Ga", 0.6675, 0.6671, 0.0523], ["Ga", 0.8323, 0.0012, 0.0536], ["Ga", 0.6654, 0.1652, 0.0517], ["Ga", 0.833, 0.5, 0.0522], ["Ga", 0.9995, 0.8315, 0.0521], ["Ga", 0.9985, 0.3335, 0.0519], ["N", 0.0, 0.5, 0.0654], ["N", 0.1667, 0.8333, 0.0654], ["N", 0.0, 0.0, 0.0654], ["N", 0.1667, 0.3333, 0.0654], ["N", 0.3333, 0.6667, 0.0654], ["N", 0.3333, 0.1667, 0.0654], ["N", 0.5, 0.5, 0.0654], ["N", 0.6667, 0.8333, 0.0654], ["N", 0.5, 0.0, 0.0654], ["N", 0.6667, 0.3333, 0.0654], ["N", 0.8333, 0.6667, 0.0654], ["N", 0.8333, 0.1667, 0.0654], ["Ga", 0.0, 0.5, 0.1049], ["Ga", 0.1667, 0.8333, 0.1049], ["Ga", 0.0, 0.0, 0.1049], ["Ga", 0.1667, 0.3333, 0.1049], ["Ga", 0.3333, 0.6667, 0.1049], ["Ga", 0.3333, 0.1667, 0.1049], ["Ga", 0.5, 0.5, 0.1049], ["Ga", 0.6667, 0.8333, 0.1049], ["Ga", 0.5, 0.0, 0.1049], ["Ga", 0.6667, 0.3333, 0.1049], ["Ga", 0.8333, 0.6667, 0.1049], ["Ga", 0.8333, 0.1667, 0.1049], ["N", 0.1667, 0.6667, 0.1178], ["N", 0.3333, 1.0, 0.1178], ["N", 0.1667, 0.1667, 0.1178], ["N", 0.3333, 0.5, 0.1178], ["N", 0.5, 0.8333, 0.1178], ["N", 0.5, 0.3333, 0.1178], ["N", 0.6667, 0.6667, 0.1178], ["N", 0.8333, 1.0, 0.1178], ["N", 0.6667, 0.1667, 0.1178], ["N", 0.8333, 0.5, 0.1178], ["N", 0.0, 0.8333, 0.1178], ["N", 1.0, 0.3333, 0.1178], ["Ga", 0.1667, 0.6667, 0.1574], ["Ga", 0.3333, 1.0, 0.1574], ["Ga", 0.1667, 0.1667, 0.1574], ["Ga", 0.3333, 0.5, 0.1574], ["Ga", 0.5, 0.8333, 0.1574], ["Ga", 0.5, 0.3333, 0.1574], ["Ga", 0.6667, 0.6667, 0.1574], ["Ga", 0.8333, 1.0, 0.1574], ["Ga", 0.6667, 0.1667, 0.1574], ["Ga", 0.8333, 0.5, 0.1574], ["Ga", 0.0, 0.8333, 0.1574], ["Ga", 1.0, 0.3333, 0.1574], ["N", 0.0, 0.5, 0.1703], ["N", 0.1667, 0.8333, 0.1703], ["N", 0.0, 0.0, 0.1703], ["N", 0.1667, 0.3333, 0.1703], ["N", 0.3333, 0.6667, 0.1703], ["N", 0.3333, 0.1667, 0.1703], ["N", 0.5, 0.5, 0.1703], ["N", 0.6667, 0.8333, 0.1703], ["N", 0.5, 0.0, 0.1703], ["N", 0.6667, 0.3333, 0.1703], ["N", 0.8333, 0.6667, 0.1703], ["N", 0.8333, 0.1667, 0.1703], ["Ga", 0.0, 0.5, 0.2098], ["Ga", 0.1667, 0.8333, 0.2098], ["Ga", 0.0, 0.0, 0.2098], ["Ga", 0.1667, 0.3333, 0.2098], ["Ga", 0.3333, 0.6667, 0.2098], ["Ga", 0.3333, 0.1667, 0.2098], ["Ga", 0.5, 0.5, 0.2098], ["Ga", 0.6667, 0.8333, 0.2098], ["Ga", 0.5, 0.0, 0.2098], ["Ga", 0.6667, 0.3333, 0.2098], ["Ga", 0.8333, 0.6667, 0.2098], ["Ga", 0.8333, 0.1667, 0.2098], ["N", 0.1667, 0.6667, 0.2228], ["N", 0.3333, 1.0, 0.2228], ["N", 0.1667, 0.1667, 0.2228], ["N", 0.3333, 0.5, 0.2228], ["N", 0.5, 0.8333, 0.2228], ["N", 0.5, 0.3333, 0.2228], ["N", 0.6667, 0.6667, 0.2228], ["N", 0.8333, 1.0, 0.2228], ["N", 0.6667, 0.1667, 0.2228], ["N", 0.8333, 0.5, 0.2228], ["N", 0.0, 0.8333, 0.2228], ["N", 1.0, 0.3333, 0.2228], ["H", 0.3333, 1.0, 0.2434], ["H", 0.1667, 0.1667, 0.2434], ["H", 0.3333, 0.5, 0.2434], ["H", 0.5, 0.8333, 0.2434], ["H", 0.6667, 0.6667, 0.2434], ["H", 0.6667, 0.1667, 0.2434], ["H", 0.8333, 0.5, 0.2434], ["H", 0.0, 0.8333, 0.2434], ["H", 1.0, 0.3333, 0.2434], ["Sr", 0.5078, 0.5482, 0.823], ["O", 0.7216, 0.0146, 0.7569], ["O", 0.5561, 0.6069, 0.8721], ["O", 0.4845, 0.5072, 0.6033], ["Hf", 0.8982, 0.1941, 0.7676], ["Sr", 0.1361, 0.1277, 0.7133], ["O", 0.173, 0.7473, 0.8274], ["O", 0.4803, 0.9682, 0.9601], ["Sr", 0.1172, 0.5082, 0.7155], ["O", 0.3645, 0.2108, 0.6036], ["O", 0.3282, 0.6406, 0.9617], ["O", 0.1402, 0.6984, 0.7459], ["O", 0.5905, 0.4956, 0.6512], ["O", 0.6546, 0.04, 0.6568], ["Hf", 0.1965, 0.8612, 0.8642], ["O", 0.3443, 0.6096, 0.8456], ["O", 0.9404, 0.0901, 0.6871], ["O", 0.0213, 0.8768, 0.8649], ["O", 0.0425, 0.0338, 0.6053], ["Hf", 0.6574, 0.4787, 0.9439], ["O", 0.2691, 0.0648, 0.8452], ["O", 0.7645, 0.1463, 0.8034], ["O", 0.6274, 0.8752, 0.7046], ["O", 0.7212, 0.5377, 0.9059], ["Sr", 0.5403, 0.1238, 0.8426], ["O", 0.2446, 0.0412, 0.6792], ["O", 0.827, 0.7906, 0.6503], ["Hf", 0.656, 0.6858, 0.6296], ["O", 0.5205, 0.2093, 0.6485], ["Hf", 0.2213, 0.4032, 0.7763], ["Sr", 0.1413, 0.0875, 0.8063], ["O", 0.6597, 0.8789, 0.8964], ["O", 0.1435, 0.7985, 0.6046], ["O", 0.0185, 0.0589, 0.9057], ["Sr", 0.2289, 0.0056, 0.6308], ["O", 0.0758, 0.1939, 0.761], ["Sr", 0.8602, 0.5692, 0.8634], ["Hf", 0.0054, 0.3433, 0.9525], ["O", 0.2988, 0.4603, 0.74], ["O", 0.5262, 0.5308, 0.9627], ["O", 0.3226, 0.8422, 0.6539], ["O", 0.4, 0.876, 0.8594], ["O", 0.8334, 0.1728, 0.9617], ["Sr", 0.9417, 0.6071, 0.6356], ["Hf", 0.1224, 0.8617, 0.7543], ["Hf", 0.5392, 0.368, 0.6204], ["O", 0.04, 0.3644, 0.9149], ["O", 0.3065, 0.3165, 0.8825], ["Hf", 0.909, 0.2361, 0.8339], ["O", 0.6418, 0.3152, 0.9632], ["O", 0.761, 0.601, 0.6042], ["O", 0.0588, 0.5111, 0.6057], ["O", 0.9794, 0.576, 0.6851], ["O", 0.816, 0.5798, 0.7713], ["O", 0.0361, 0.1659, 0.85], ["Hf", 0.4888, 0.7543, 0.8744], ["Sr", 0.8157, 0.8784, 0.8547], ["Sr", 0.8403, 0.1188, 0.903], ["Sr", 0.1821, 0.8095, 0.6936], ["Sr", 0.8097, 0.8241, 0.6982], ["O", 0.5143, 0.7157, 0.6511], ["Sr", 0.3871, 0.0971, 0.9377], ["O", 0.9537, 0.4275, 0.8422], ["O", 0.7964, 0.1506, 0.6054], ["Sr", 0.8049, 0.51, 0.7223], ["O", 0.4488, 0.9899, 0.7019], ["O", 0.2543, 0.0018, 0.8977], ["O", 0.0147, 0.8679, 0.7243], ["O", 0.4756, 0.9765, 0.6027], ["O", 0.6785, 0.8327, 0.6032], ["Sr", 0.0167, 0.5633, 0.7945], ["Hf", 0.523, 0.4223, 0.8847], ["O", 0.5993, 0.261, 0.7193], ["Sr", 0.4801, 0.3737, 0.7454], ["Hf", 0.624, 0.1214, 0.6246], ["Sr", 0.4993, 0.7124, 0.7403], ["O", 0.3472, 0.3524, 0.7926], ["O", 0.4743, 0.9123, 0.793], ["Hf", 0.4469, 0.1661, 0.6881], ["O", 0.7811, 0.8741, 0.9677], ["O", 0.2843, 0.5991, 0.7911], ["Hf", 0.8188, 0.7364, 0.7909], ["O", 0.0139, 0.5164, 0.964], ["O", 0.1602, 0.8884, 0.9612], ["Sr", 0.559, 0.8125, 0.9422], ["O", 0.4753, 0.3392, 0.9233], ["O", 0.6237, 0.593, 0.7202], ["O", 0.6337, 0.731, 0.7819], ["O", 0.8617, 0.9525, 0.8053], ["Sr", 0.1928, 0.7113, 0.9333], ["O", 0.3421, 0.6777, 0.6981], ["O", 0.7596, 0.1465, 0.8605], ["Sr", 0.4465, 0.5183, 0.686], ["Sr", 0.5062, 0.0504, 0.7494], ["Sr", 0.306, 0.7122, 0.6181], ["Hf", 0.3518, 0.7539, 0.8195], ["Sr", 0.323, 0.4475, 0.9304], ["O", 0.6699, 0.3122, 0.6035], ["Sr", 0.9498, 0.8547, 0.9336], ["O", 0.158, 0.3122, 0.9652], ["O", 0.3795, 0.2916, 0.7019], ["O", 0.3619, 0.6641, 0.9053], ["Sr", 0.8844, 0.0346, 0.6382], ["Sr", 0.1483, 0.4976, 0.8738], ["O", 0.9053, 0.3243, 0.7408], ["Hf", 0.162, 0.1099, 0.8768], ["O", 0.5954, 0.3575, 0.8567], ["O", 0.0282, 0.3393, 0.7963], ["O", 0.8263, 0.6379, 0.9621], ["O", 0.0997, 0.6854, 0.8869], ["Hf", 0.669, 0.9231, 0.7963], ["O", 0.7738, 0.6632, 0.8269], ["O", 0.2883, 0.0478, 0.7541], ["Hf", 0.4814, 0.8459, 0.677], ["O", 0.5834, 0.8244, 0.8324], ["O", 0.0317, 0.8472, 0.7889], ["Sr", 0.7619, 0.1272, 0.7029]]}, "definitions": "The barrier for holes is the channel's valence edge less the insulator's, and that for electrons is the insulator's conduction edge less the channel's. By our own rule, the glass's valence edge passes over one filled level for every 20 anions, which in oxides usually puts it 0.2 to 0.7 eV under the highest, and with nitrogen can put it further. Its conduction edge passes over up to as many empty levels that are spread over fewer than ten atoms.", "run_times": ["r²SCAN and HSE06 on the channel's crystal (4 atoms): 11 s on 16 vCPUs (Intel Xeon).", "melt, quench and vibrations of the glass with PET-MAD, 6 runs (101 atoms): 1,459 to 1,551 s each on 4 vCPUs (AMD EPYC).", "r²SCAN relaxation of the glass in the DFT code, 6 runs (101 atoms): 190 to 636 s each on 16 vCPUs (AMD EPYC, Intel Xeon).", "levels of the glass in the DFT code, once with HSE06 and twice with dielectric-dependent PBE0, 6 runs (101 atoms): 449 to 887 s each on 16 vCPUs (AMD EPYC, Intel Xeon).", "melt and quench of the insulator on the channel with PET-MAD, 10 runs (285 atoms): 770 to 1,426 s each on 16 vCPUs (AMD EPYC, Intel Xeon).", "r²SCAN relaxation of the stack in the DFT code, 10 runs (375 atoms): 594 to 1,557 s each on 16 vCPUs (AMD EPYC, Intel Xeon)."]}